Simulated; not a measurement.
{"formula": "RbGd2Ag3Te5", "space_group": "Cmcm", "property": "magnetic ground state among collinear orders", "method": {"name": "r²SCAN+rVV10", "program": "dft", "known_error": "On compounds whose moments are Gd's in our tests, it told rightly whether a magnet has a net moment or is an antiferromagnet in 74 of 88, and gave a net moment to 14 of the 68 antiferromagnets. Its competing phases and elements may have used any of our builds. Put on one zero, their energies agreed within 0.13 meV per atom in nine of ten, but about one magnetic run in fifty ended in another state."}, "notes": ["The moments are spins alone, and a site's is that within a sphere whose radius is about 0.4 of its atom's shortest bond.", "The values with spin–orbit coupling rest on a further run, with no atom moved and the spins started along c. All the others leave it out.", "Without spin–orbit coupling, a narrow gap in r²SCAN+rVV10 of a compound of Sb, Te, Hg or Tl can be too wide as well as too narrow.", "With spin–orbit coupling a gap in r²SCAN+rVV10 is usually too narrow, so it needn't be nearer the real one than the gap without."], "caution": "Some of these results are doubtful; see the notes after them.", "structure": {"cell": {"a": 4.552, "b": 15.953, "c": 18.432}, "sites": [["Rb", "4c", 0, 0.0567, 0.25], ["Ag", "4c", 0, 0.3351, 0.25], ["Ag", "8f", 0, 0.4152, 0.528], ["Gd", "8f", 0, 0.1913, 0.5948], ["Te", "4c", 0, 0.7368, 0.25], ["Te", "8f", 0, 0.1734, 0.0728], ["Te", "8f", 0, 0.44, 0.1236]], "relaxed_in": "r²SCAN+rVV10", "starting_structure": "a measured one from the Crystallography Open Database"}, "values": {"magnetic_order": "antiferromagnetic", "kind_of_order_is_decided_in_this_method": true, "net_moment_μB_per_formula_unit": 0.0, "site_moments_μB": {"Gd": [7.02, -7.02]}, "with_spin_orbit": {"sizes_of_spin_moments_μB": {"Gd": 7.0}}, "without_it_on_the_same_k_points": {"sizes_of_spin_moments_μB": {"Gd": 7.02}}, "list_of_orders": [{"order": "the ground state's order (spins opposed in none of the Gd–Gd pairs at 4.55 Å, all at 4.57 Å, all at 5.72 Å and none at 7.03 Å)", "energy_meV_per_magnetic_atom": -1.9}, {"order": "spins opposed in all of the Gd–Gd pairs at 4.55 Å, half at 4.57 Å, all at 5.72 Å and all at 7.03 Å", "energy_meV_per_magnetic_atom": -1.9}, {"order": "spins opposed in all of the Gd–Gd pairs at 4.55 Å, half at 4.57 Å, all at 5.72 Å and none at 7.03 Å", "energy_meV_per_magnetic_atom": -1.9}, {"order": "spins opposed in none of the Gd–Gd pairs at 4.55 Å, all at 4.57 Å, all at 5.72 Å and all at 7.03 Å", "energy_meV_per_magnetic_atom": -1.7}, {"order": "parallel spins", "energy_meV_per_magnetic_atom": 0}]}, "ground_state": {"method": "r²SCAN+rVV10", "program": "dft", "energy_above_hull_meV_per_atom": 0}, "notes_on_the_results": {"notes": ["By their coarse meshes of k-points, the list's energies can be several meV off.", "Spins are parallel out to 4.55 Å, and opposed in all of the Gd–Gd pairs at 4.57 Å and in all at 5.72 Å. The spins form (012) layers 0.9 to 2.1 Å apart, three up and three down.", "This is the lowest state found from 13 collinear starts. The list's distances and energies, per Gd, are from rougher runs with fewer k-points, on the structure relaxed from parallel spins. With the full k-points, and relaxed only where that promised a gain, this state lies 1.9 meV per Gd below parallel spins. Relaxing this order promised next to no gain, so its structure is the one to which the parallel start relaxed. The list leaves out further states, from −1.7 up.", "The ground state's band edges weren't searched for again with spin–orbit coupling, so its gap with that may be too wide."]}}